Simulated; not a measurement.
{"formula": "WMoSe4", "space_group": "P-6m2", "property": "Seebeck coefficient against doping and temperature", "of": {"carriers": "holes"}, "method": {"name": "Boltzmann equation at a constant relaxation time, on r²SCAN's bands with spin–orbit coupling and without rVV10", "program": "The DFT code and BoltzTraP2 26.3.1", "known_error": "In our tests on 18 doped crystals with gaps under 1 eV in r²SCAN, it missed 76 measured coefficients by 24 μV/K in the median, and nine in ten by under 100. Our checks add no k-points between the lines that a note describes, so a value can occasionally be off by several times what they show, above all where many bands cross near an edge, as in a supercell."}, "notes": ["Each mass is that of one parabolic band with as many holes and the same conductivity or Seebeck coefficient. Those are of the holes alone, and count the undoped crystal's own among them.", "While one sign of carrier conducts, the coefficient depends on how the relaxation time changes with energy, and not on its length. The second set of values has scattering in proportion to the density of states, which in doped crystals missed measurements by more, nearly always falling short, and sometimes had the wrong sign.", "The highest power factor is sought among the dopings of 10¹⁷ to 10²¹ per cm³ that give the coefficient the carriers' own sign, and leave the Fermi level within 0.5 eV of the gap.", "Doping only moves the Fermi level in the static crystal's bands, which is crude at 10²¹ per cm³. Phonon drag and polarons are left out, and whether the crystal can be so doped or so heated isn't calculated."], "caution": "Some of these results are doubtful; see the notes after them.", "structure": {"cell": {"a": 3.305, "c": 13.125}, "sites": [["W", "1a", 0, 0, 0], ["Mo", "1d", "1/3", "2/3", 0.5], ["Se", "2h", "1/3", "2/3", 0.1267], ["Se", "2i", "2/3", "1/3", 0.3737]], "relaxed_in": "r²SCAN+rVV10", "starting_structure": "a calculated one from the Open Quantum Materials Database"}, "values": {"net_doping_per_cm3": [1e+18, 1e+19, 1e+20, 1e+21], "seebeck_coefficient_microvolt_per_K": {"300 K": [525, 330, 149, 28], "600 K": [608, 410, 216, 61], "900 K": [391, 452, 261, 97]}, "seebeck_coefficient_with_scattering_by_density_of_states_microvolt_per_K": {"300 K": [453, 261, 108, 19], "600 K": [559, 363, 179, 33], "900 K": [508, 413, 222, 50]}, "seebeck_coefficient_by_axis_microvolt_per_K": {"a": {"300 K": [534, 339, 156, 28], "600 K": [616, 418, 224, 60], "900 K": [431, 458, 266, 93]}, "c": {"300 K": [481, 285, 102, -21], "600 K": [542, 344, 146, 109], "900 K": [61, 383, 202, 176]}}, "conductivity_over_relaxation_time_1e18_per_ohm_m_s": {"300 K": [0.033, 0.33, 3.4, 25], "600 K": [0.032, 0.32, 3.1, 25], "900 K": [0.044, 0.29, 2.9, 24]}, "conductivity_over_relaxation_time_by_axis_1e18_per_ohm_m_s": {"a": {"300 K": [0.041, 0.41, 4.4, 37], "600 K": [0.042, 0.42, 4.2, 36], "900 K": [0.059, 0.4, 4.0, 35]}, "c": {"300 K": [0.018, 0.17, 1.4, 0.98], "600 K": [0.011, 0.11, 0.89, 1.9], "900 K": [0.014, 0.073, 0.63, 3.1]}}, "undoped_seebeck_coefficient_microvolt_per_K": {"600 K": -91, "900 K": -35}, "undoped_seebeck_coefficient_with_scattering_by_density_of_states_microvolt_per_K": {"600 K": 380, "900 K": 324}, "undoped_seebeck_coefficient_by_axis_microvolt_per_K": {"a": {"600 K": -9, "900 K": 36}, "c": {"600 K": -468, "900 K": -413}}, "undoped_conductivity_over_relaxation_time_1e18_per_ohm_m_s": {"600 K": 0.00075, "900 K": 0.032}, "undoped_conductivity_over_relaxation_time_by_axis_1e18_per_ohm_m_s": {"a": {"600 K": 0.00093, "900 K": 0.041}, "c": {"600 K": 0.0004, "900 K": 0.016}}, "undoped_carriers_of_each_sign_per_cm3": {"600 K": 1.1e+16, "900 K": 5.6e+17}, "fermi_level_below_the_valence_band_top_eV": {"300 K": [-0.08, -0.02, 0.06, 0.29], "600 K": [-0.23, -0.11, 0.02, 0.28], "900 K": [-0.38, -0.22, -0.03, 0.26]}, "conductivity_mass_in_electron_masses": {"300 K": [0.85, 0.85, 0.84, 1.1], "600 K": [0.89, 0.89, 0.91, 1.1], "900 K": [0.96, 0.96, 0.98, 1.2]}, "seebeck_mass_in_electron_masses": {"300 K": [1.3, 1.3, 1.3, 0.92], "600 K": [1.2, 1.2, 1.2, 1.0], "900 K": [1.2, 1.2, 1.1, 1.2]}, "highest_power_factor_over_relaxation_time_1e10_W_per_m_K2_s": {"300 K": 7.5, "600 K": 16, "900 K": 25}, "doping_at_that_power_factor_per_cm3": {"300 K": 1e+20, "600 K": 2e+20, "900 K": 4e+20}, "seebeck_coefficient_at_that_power_factor_microvolt_per_K": {"300 K": 146, "600 K": 164, "900 K": 158}, "gap_of_these_bands_eV": 0.98}, "ground_state": {"method": "r²SCAN+rVV10", "program": "dft", "energy_above_hull_meV_per_atom": 3, "magnetic_order": "none"}, "notes_on_the_results": {"notes": ["The undoped crystal's own electrons and holes change the coefficient by 10 μV/K or more up to 10¹⁸ per cm³ at 900 K, and the second set's often at heavier doping and lower temperature too. Those values hang on the gap, and on giving electrons and holes the same relaxation time. r²SCAN usually makes a gap too narrow. HSE06 gives these bands a gap of 1.27 eV.", "The bands have a gap of 0.98 eV, against a gap of 1.05 eV without spin–orbit coupling.", "The sums count the calculated bands' states within 1.2 eV of the band edges, with BoltzTraP2's limit on the Fermi function's argument (fd._FD_XMAX) set to 60. For the second set, our script finds the mean squared velocity at each energy in bins of 0.005 meV, on up to eight randomly shifted k-meshes.", "BoltzTraP2 interpolated the bands from 721 k-points that symmetry leaves distinct, and misses further points near the edges by about 1 meV. The crystal's lattice planes lie up to 13.1 Å apart, so each k-point near a band edge was put on a line of 12 across the zone, at right angles to those planes. As a check, the sums were repeated with lines of half as many, and with a Fourier series that is smoother from one line to the next, each time with other random shifts. That changes the given tables of Seebeck coefficients and conductivities by 5% or less, with a coefficient's size taken as at least 86 μV/K and at most 500.", "The undoped values hang on the gap, and the coefficient above all on the assumption that electrons and holes have the same relaxation time. At 600 and 900 K the two sets disagree even in its sign, so the bands alone don't settle it. At 600 K they hold only for a perfect crystal, since a real one's defects can outnumber so few carriers. At 300 K so few carriers cross the gap that they aren't given.", "The values without an axis are for grains of all orientations side by side. It can conduct under 5% as well along c as it does at best, so the coefficient there is of little use, and a few carriers of the other sign can set it.", "The remaining notes are on the crystal's structure and ground state.", "The crystal's relaxation began in space group Amm2 with 6 atoms in the primitive cell, and ended within 0.03 Å of the higher symmetry of space group P-6m2.", "At its size, the gap in r²SCAN+rVV10 is typically 20 to 40% too narrow, by our tests, and can be under half the real one."]}, "run_times": {"this_property": ["r²SCAN single point, 2 runs (6 atoms): 6 s (96 k-points) and 13 s (363 k-points) on 4 vCPUs (AMD EPYC).", "r²SCAN single point with band energies, 3 runs (6 atoms, 96 k-points): from 12 s (bands at 131 k-points) to 16 s (bands at 56 k-points) on 4 vCPUs (AMD EPYC), summing to 42 s.", "r²SCAN+SOC single point with band energies, 2 runs (6 atoms, 96 k-points): 19 s (bands at 72 k-points) and 40 s (bands at 227 k-points) on 16 vCPUs (AMD EPYC).", "r²SCAN+SOC single point with band energies, 2 runs (6 atoms, 96 k-points, bands at 230 k-points): 4.6 to 5.2 min each on 4 vCPUs (Intel Xeon).", "BoltzTraP2, band interpolation and Boltzmann transport, 3 runs (6 atoms, 14 bands): from 19 s (412 irreducible k-points) to 28 s (721 irreducible k-points) on 4 vCPUs (AMD EPYC), summing to 69 s.", "Together these used 64 vCPU-minutes."]}}